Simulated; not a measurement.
{"formula": "RbFeF4", "space_group": "Pmmn", "property": "altermagnetism and spin splitting", "method": {"name": "r²SCAN+U (U = 2.5 eV on Fe)", "program": "dft", "known_error": "Its classing of a given order agreed with a second analysis for all 137 antiferromagnets in our tests, so it is as sure as the calculated order and structure."}, "notes": ["In the calculated order, spins are opposed in all of the Fe–Fe pairs at 3.80 Å and in none at 5.38 Å. The real crystal's pattern can be another.", "The remaining notes are on the crystal's structure and ground state.", "In our tests on five chlorides and bromides, the gap in r²SCAN with a U was up to 1.5 eV too narrow. We have tested no fluoride, whose gap may be several eV too narrow.", "r²SCAN+U can choose the wrong magnetic order, or give one to a crystal that really has none."], "values": {"is_altermagnet": false, "largest_spin_moment_within_a_sphere_μB": 4.02, "best_other_order_less_best_altermagnet_meV_per_magnetic_atom": -0.5}, "structure": {"origin_choice": 2, "cell": {"a": 7.593, "b": 7.616, "c": 6.34}, "sites": [["Rb", "2a", 0.25, 0.25, 0.4564], ["Rb", "2b", 0.25, 0.75, 0.4861], ["Fe", "4c", 0, 0, 0], ["F", "4e", 0.25, 0.5524, 0.0549], ["F", "4f", 0.0475, 0.25, 0.0506], ["F", "8g", 0.0395, 0.0252, 0.7087]], "relaxed_in": "r²SCAN+U (U = 2.5 eV on Fe)", "starting_structure": "a calculated one from the Materials Project"}, "ground_state": {"method": "r²SCAN+U", "program": "dft", "energy_above_hull_meV_per_atom": 0, "magnetic_order": "antiferromagnetic"}, "notes_on_the_results": {"notes": ["It isn't an altermagnet, since a translation takes one spin's atoms to the other's, which makes the two spins' bands the same at every k-point. Of the orders that were searched, the best altermagnet lies 0.5 meV per Fe higher. That compares the best order of each sort on the structure and k-points of the search's rougher runs, and so leaves out what each gains by relaxing.", "The remaining notes are on the crystal's structure and ground state.", "The crystal's relaxation began in space group P2_12_12 with 24 atoms in the primitive cell, and ended within 0.03 Å of the higher symmetry of space group Pmmn."]}}